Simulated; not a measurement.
{"formula": "AuSnF6", "space_group": "P-1", "property": "surface energy and band edges", "of": {"face": "(2 1 2)", "termination": "0.5 F (out of 2 F), with half a plane of F at 1.76 Å, 1.5 F (out of 2 F) at 1.88 Å, half a plane of AuSn at 1.99 Å, 0.5 F (out of 2 F) at 2.12 Å, half a plane of F at 2.21 Å, F at 3.65 Å, 2 F at 3.76 Å, AuSn at 3.88 Å, 1.5 F (out of 2 F) at 3.99 Å and F at 4.10 Å beneath it as cut"}, "method": {"name": "r²SCAN+rVV10 on a slab", "program": "dft"}, "notes": ["The cut isn't flat, but goes round some atoms.", "The cut breaks 6.6 Au–F (2.12 Å) bonds per nm², besides 3.3 Au–F (2.66 Å) contacts, for the two new faces together.", "The slab is bare and stoichiometric. A learned potential (PET-OMat) chose its cut and starting positions, from which r²SCAN+rVV10 relaxed it, with its middle held.", "The values leave out spin–orbit coupling.", "The remaining notes are on the crystal's structure and ground state.", "Without a U, the gap in r²SCAN+rVV10 of a compound with moments on an open d shell can be several times too narrow.", "With spin–orbit coupling a gap in r²SCAN+rVV10 is usually too narrow, so it needn't be nearer the real one than the gap without.", "r²SCAN+rVV10 can choose the wrong magnetic order, or give one to a crystal that really has none."], "values": {"surface_energy_J_per_m2": null, "ionisation_energy_eV": null, "electron_affinity_eV": null}, "structure": {"cell": {"a": 5.107, "b": 4.966, "c": 5.602, "alpha": 69.22, "beta": 86.57, "gamma": 60.28}, "sites": [["Au", "1a", 0, 0, 0], ["Sn", "1f", 0.5, 0, 0.5], ["F", "2i", 0.1342, 0.129, 0.2741], ["F", "2i", 0.2233, 0.2114, 0.7306], ["F", "2i", 0.4745, 0.4145, 0.285]], "relaxed_in": "r²SCAN+rVV10", "starting_structure": "a calculated one from the Alexandria database", "slab": {"atoms": 160, "thickness_A": 18.9, "surface_cell": {"a": 7.35, "b": 16.61, "gamma": 82.4}}}, "ground_state": {"method": "r²SCAN+rVV10", "program": "dft", "energy_above_hull_meV_per_atom": 29, "magnetic_order": "antiferromagnetic"}, "notes_on_the_results": {"notes": ["The slab, or the cell that it's set against, may not have kept the crystal's state of spins and orbitals, since the slab has under a quarter of that cell's gap. More than 3.5 Å below the face, neighbouring atoms move 0.7 Å against each other as the slab relaxes, so it may no longer be a piece of this crystal. So its figures are unreliable, and none is given as a value."], "on_the_method": {"known_error": "None applies, since it gives no value."}}, "run_times": {"this_property": ["The learned potential PET-OMat, first guess at the structure, which DFT may not use (16 atoms): 10 s on 4 vCPUs (Intel Xeon).", "The learned potential PET-OMat, screening and relaxations of candidate slabs, 5 runs: from 8 s (at most 96 atoms) to 8.1 min (at most 96 atoms, 14 faces) on 16 vCPUs, summing to 17 min.", "r²SCAN+rVV10 relaxation in a fixed cell, 8 runs (spin-polarised, cell with vacuum): from 74 s (48 atoms, 9 k-points, 6 steps) to 16 min (160 atoms, 6 k-points, 11 steps) on 16 vCPUs (Intel Xeon), summing to 58 min.", "r²SCAN+rVV10 single point, 14 runs (spin-polarised): from 13 s (16 atoms, 63 k-points) to 8.9 min (160 atoms, 8 k-points, cell with vacuum) on 16 vCPUs (Intel Xeon), summing to 37 min.", "r²SCAN+rVV10 single point with band energies, 5 runs (spin-polarised): from 7 s (16 atoms, 40 k-points, bands at 1 k-point) to 14 min (160 atoms, 8 k-points, bands at 17 k-points, cell with vacuum) on 16 vCPUs (Intel Xeon), summing to 35 min.", "HSE06 single point with band energies (16 atoms, 40 k-points, bands at 4 k-points, spin-polarised): 64 s on 16 vCPUs (AMD EPYC).", "HSE06 single point, 3 runs (spin-polarised, cell with vacuum): from 2.5 min (48 atoms, 4 k-points) to 16 min (112 atoms, 3 k-points) on 16 vCPUs (Intel Xeon), summing to 22 min.", "Together these used 45 vCPU-hours.", "These runs were for 4 cuts of its faces together."]}}